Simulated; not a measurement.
{"formula": "Cs3US4", "space_group": "Cmmm", "property": "magnetic ground state among collinear orders", "method": {"name": "r²SCAN+rVV10", "program": "dft", "known_error": "On compounds of Ce, Yb and the actinides in our tests, it told rightly whether a magnet has a net moment or is an antiferromagnet in 29 of 41, and gave moments to 30 of 43 that have no magnetic order. Its competing phases and elements may have used any of our builds. Put on one zero, their energies agreed within 0.13 meV per atom in nine of ten, but about one magnetic run in fifty ended in another state."}, "notes": ["The moments are spins alone, and a site's is that within a sphere whose radius is about 0.4 of its atom's shortest bond.", "A label such as S2 counts that element's sites, in the structure's order.", "The values with spin–orbit coupling rest on a further run, with no atom moved and the spins started along c. All the others leave it out. A small change in an actinide's spin doesn't show that the coupling matters little.", "A partly filled 5f shell has several states in r²SCAN, and a calculation can end in one that is up to 0.1 eV per atom above the lowest, with another gap and another ranking of the magnetic orders.", "The moments on uranium are the spins alone, without the orbital moment, which opposes the spin and is usually as large or larger. The real moments on uranium, and their order, may be quite different, or they may vanish.", "r²SCAN puts the filled 5f levels of uranium too high and the empty ones too low, so the real gap may be much wider than r²SCAN's.", "With spin–orbit coupling a gap in r²SCAN+rVV10 is usually too narrow, so it needn't be nearer the real one than the gap without."], "caution": "Some of these results are doubtful; see the notes after them.", "values": {"magnetic_order": "antiferromagnetic", "kind_of_order_is_decided_in_this_method": true, "net_moment_μB_per_formula_unit": 0.0, "site_moments_μB": {"U": [1.18, -1.18], "S2": [0.07, -0.07]}, "with_spin_orbit": {"sizes_of_spin_moments_μB": {"U": 1.07}}, "without_it_on_the_same_k_points": {"sizes_of_spin_moments_μB": {"U": 1.18}}, "list_of_orders": [{"order": "the ground state's order (spins opposed in all of the U–U pairs at 4.25 Å and none at 8.34 Å)", "energy_meV_per_magnetic_atom": -2.9}, {"order": "spins opposed in all of the U–U pairs at 4.25 Å and half at 8.34 Å", "energy_meV_per_magnetic_atom": -2.8}, {"order": "spins opposed in all of the U–U pairs at 4.25 Å and all at 8.34 Å", "energy_meV_per_magnetic_atom": -2.5}, {"order": "spins opposed in none of the U–U pairs at 4.25 Å and all at 8.34 Å", "energy_meV_per_magnetic_atom": -0.2}, {"order": "parallel spins", "energy_meV_per_magnetic_atom": 0}]}, "structure": {"cell": {"a": 9.532, "b": 13.69, "c": 4.248}, "sites": [["Cs", "2a", 0, 0, 0], ["Cs", "4f", 0.25, 0.25, 0.5], ["U", "2b", 0.5, 0, 0], ["S", "4h", 0.3133, 0, 0.5], ["S", "4i", 0, 0.3173, 0]], "relaxed_in": "r²SCAN+rVV10", "starting_structure": "a calculated one from the Alexandria database"}, "ground_state": {"method": "r²SCAN+rVV10", "program": "dft", "energy_above_hull_meV_per_atom": 53}, "notes_on_the_results": {"notes": ["By their coarse meshes of k-points, the list's energies can be several meV off.", "The crystal lies 53 meV per atom above another structure of this formula, one built by analogy with a form of K₃US₄, in space group P2/c.", "Spins are opposed in all of the U–U pairs at 4.25 Å. The spins form alternating (001) layers, 4.2 Å apart.", "This is the lowest state found from seven collinear starts. The list's distances and energies, per U, are from rougher runs with fewer k-points, on the structure relaxed from parallel spins. With the full k-points, and relaxed only where that promised a gain, this state lies 2.9 meV per U below parallel spins. Relaxing this order promised next to no gain, so its structure is the one to which the parallel start relaxed. The list leaves out further states, from −0.2 up."]}}